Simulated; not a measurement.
{"formula": "Hf2MoIr", "space_group": "Fm-3m", "property": "plasma frequency and Fermi velocity", "method": {"name": "r²SCAN", "program": "The DFT code and BoltzTraP2 26.3.1", "known_error": "In our tests on 28 metals, its plasma frequencies missed the measured ones by 13% in the median and were mostly too high, most of all in the magnets Fe and FeSn, at 1.7 and 2.6 times the measured."}, "notes": ["BoltzTraP2 interpolated the bands from 104 irreducible k-points. The sums over the Fermi surface are at 300 K, without spin–orbit coupling. The plasma frequency is Drude's, unscreened. All electrons are taken to have one mean free path λ, which isn't calculated. Correlations that make electrons heavier are left out.", "These are the figures of the magnetic order that is given, and can change much with that order."], "caution": "The crystal's structure or ground state is in some doubt; see the notes after the results.", "structure": {"cell": {"a": 6.537}, "sites": [["Hf", "8c", 0.25, 0.25, 0.25], ["Mo", "4a", 0, 0, 0], ["Ir", "4b", 0.5, 0.5, 0.5]], "relaxed_in": "r²SCAN", "starting_structure": "a calculated one from the Materials Project"}, "values": {"plasma_frequency_eV": 5.37, "rms_fermi_velocity_1e5_m_per_s": 4.76, "resistivity_times_mean_free_path_1e-16_ohm_m2": 9.97, "spin_polarisation_of_current_percent": -2}, "ground_state": {"method": "r²SCAN", "program": "dft", "energy_above_hull_meV_per_atom": 12, "magnetic_order": "ferromagnetic", "kind_of_order_is_decided_in_this_method": false}, "notes_on_the_results": {"notes": ["The mean plasma frequency is 3.77 eV for the majority spin and 3.83 eV for the minority spin, which add in squares. In these sums the two spins have 0.26 and 0.59 states per eV and atom, with root-mean-square velocities of 6.06 and 4.07 × 10⁵ m/s. With one relaxation time, the current's spin polarisation is 2%, in favour of the minority spin.", "The remaining notes are on the crystal's structure and ground state.", "The magnetic order is undecided, since the lowest states are too close to rank with confidence. DFT often gives a metal weak moments that the real one lacks, so this one's may not be real."]}, "run_times": {"this_property": ["r²SCAN single point with band energies, 2 runs (4 atoms, 15×15×15 k-mesh, spin-polarised): 25 s (bands at 45 k-points) and 29 s (bands at 104 k-points) on 4 vCPUs (AMD EPYC).", "r²SCAN single point with band energies (4 atoms, 15×15×15 k-mesh, bands at 320 k-points, spin-polarised): 14 s on 16 vCPUs (AMD EPYC).", "BoltzTraP2, band interpolation and Boltzmann transport, 2 runs (4 atoms): 17 s (9 bands, 45 irreducible k-points) and 18 s (8 bands, 104 irreducible k-points) on 4 vCPUs (AMD EPYC).", "Together these used 9.7 vCPU-minutes."]}}